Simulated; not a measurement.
{"material": "amorphous Ga₀.₆Zr₀.₄O₁.₇ on Si", "family": "amorphous insulators on silicon, germanium and other cubic channels", "design": {"channel": "Si", "host": "Ga", "guest": "Zr", "share": 0.4, "nitrogen": 0}, "what": "one periodic stack of amorphous Ga₀.₆Zr₀.₄O₁.₇ and Si(001), with two interfaces", "formula": "Ga28Zr19O96Si88", "method": "A stack is periodic, with two abrupt interfaces on Si(001), and has no native oxide, interlayer, hydrogen or fixed charge. The insulator has just enough extra anions to take the electrons of the faces' cut bonds. The insulator was melted and quenched between the faces by the learned potential PET-MAD, with every mass set to 25 u, under restraints that keep the channel whole, its back bonds free of anions, the anions apart and the film unpolarised. Then r²SCAN relaxed it for up to about eight steps at one k-point, with the channel's inner planes held, and lined up the two sides by the potentials at their atoms. The insulator's edges are medians over 6 cells of the glass alone, which PET-MAD quenched and r²SCAN relaxed. They are from PBE0 with 1/ε∞ of exact exchange, in one snapshot of PET-MAD's zero-point and 300 K vibrations. The channel's edges are HSE06's at r²SCAN's lattice, with the valence edge raised as spin–orbit coupling raises r²SCAN's. The code is our DFT code, but for the channel's lattice and spin–orbit shift and the glass's ε∞, which are VASP's.", "check_against_measurements": {"summary": "This method failed its check, against internal photoemission from one group on 12 channels and photoemission from seven groups on silicon. Between channels, a change in the insulator's conduction edge over the channel's valence edge was 0.68 eV off (root mean square), where 0.5 was allowed and predicting no change gives 0.70. A change of insulator was 0.69 eV off for electrons, against 0.64, and 0.87 for holes, against 0.92. Without silica, both were about twice as far off as predicting no change. Against internal photoemission, the conduction edges of insulators other than silica lay 0.5 eV too low on silicon, on average, and 0.5 eV too high on germanium. Barriers for holes were 0.7 eV too high on average, and Al₂O₃'s and HfO₂'s on silicon 0.9 to 2.3 eV too high. Nine of the alloy channels weren't compared, SiGe among them. The channel's gap, which the barrier for electrons subtracts, is unchecked, as are the density, the permittivity and the bonds.", "properties": {}}, "caveats": ["The potential feels no long-range field, and it sets where the ions near the interface end up, and so the interface's dipole. Melting eight pairs again in r²SCAN moved their mean barriers by up to 0.7 eV, and the standard errors leave that out.", "A stack has a gap if r²SCAN gives it over 0.3 eV at its one k-point. The others are averaged in, and the mean is unsound if they are the majority.", "By our own rule, a cell is partly crystallised if its cations' strongest Bragg peak is over half a perfect crystal's. Glassy ones have 0.15 to 0.4 of it, and some lie between.", "The hybrid's gaps of these glasses can miss those of real films by about 2 eV either way. Silica's is 9.9 eV against a measured 8.9 (Afanas'ev and Stesmans, 2000)."], "this_stack": {"electron_barrier_ev": -0.097, "hole_barrier_ev": 4.269, "r2scan_gap_at_one_k_point_ev": 0.281}, "mean_of_all_stacks": {"electron_barrier_ev": -0.024, "hole_barrier_ev": 4.195, "percent_with_a_gap": 70.0}, "partly_crystallised": false, "strongest_bragg_peak_of_the_cations": 0.261, "mean_atom_of_the_channel_faces": {"bonds_to_insulator_anions": 2.062, "bonds_to_insulator_cations": 0.0, "bonds_along_the_face": 0.0, "share_with_under_four_bonds": 0.0}, "largest_force_left_ev_angstrom": 0.077, "quench_ps": 14.4, "structure_from_learned_potential": {"lattice_angstrom": [[10.88, 0.0, 0.0], [0.0, 10.88, 0.0], [0.0, 0.0, 31.405]], "sites_fractional": [["Si", 0.0064, 0.0152, 0.4223], ["Si", 0.1892, 0.2207, 0.4534], ["Si", 0.0049, 0.5292, 0.4395], ["Si", 0.2177, 0.7275, 0.4378], ["Si", 0.5179, 0.0231, 0.4265], ["Si", 0.7252, 0.2226, 0.4293], ["Si", 0.5287, 0.5231, 0.4388], ["Si", 0.7239, 0.7453, 0.4295], ["Si", 0.1258, 0.3783, 0.3975], ["Si", 0.3639, 0.1387, 0.3935], ["Si", 0.1249, 0.8678, 0.3886], ["Si", 0.3723, 0.6222, 0.3963], ["Si", 0.6211, 0.3773, 0.3917], ["Si", 0.8711, 0.1327, 0.3834], ["Si", 0.6222, 0.8809, 0.384], ["Si", 0.8722, 0.6297, 0.3913], ["Si", 0.0059, 0.2607, 0.347], ["Si", 0.2541, 0.0018, 0.3481], ["Si", 0.9978, 0.747, 0.3459], ["Si", 0.2495, 0.4979, 0.3502], ["Si", 0.4947, 0.2511, 0.348], ["Si", 0.7517, 0.0003, 0.3431], ["Si", 0.4926, 0.7465, 0.3473], ["Si", 0.7503, 0.4993, 0.3478], ["Si", 0.125, 0.125, 0.3031], ["Si", 0.375, 0.375, 0.3031], ["Si", 0.125, 0.625, 0.3031], ["Si", 0.375, 0.875, 0.3031], ["Si", 0.625, 0.125, 0.3031], ["Si", 0.875, 0.375, 0.3031], ["Si", 0.625, 0.625, 0.3031], ["Si", 0.875, 0.875, 0.3031], ["Si", 0.0, 0.0, 0.2598], ["Si", 0.25, 0.25, 0.2598], ["Si", 0.0, 0.5, 0.2598], ["Si", 0.25, 0.75, 0.2598], ["Si", 0.5, 0.0, 0.2598], ["Si", 0.75, 0.25, 0.2598], ["Si", 0.5, 0.5, 0.2598], ["Si", 0.75, 0.75, 0.2598], ["Si", 0.125, 0.375, 0.2165], ["Si", 0.375, 0.125, 0.2165], ["Si", 0.125, 0.875, 0.2165], ["Si", 0.375, 0.625, 0.2165], ["Si", 0.625, 0.375, 0.2165], ["Si", 0.875, 0.125, 0.2165], ["Si", 0.625, 0.875, 0.2165], ["Si", 0.875, 0.625, 0.2165], ["Si", 0.0, 0.25, 0.1732], ["Si", 0.25, 0.0, 0.1732], ["Si", 0.0, 0.75, 0.1732], ["Si", 0.25, 0.5, 0.1732], ["Si", 0.5, 0.25, 0.1732], ["Si", 0.75, 0.0, 0.1732], ["Si", 0.5, 0.75, 0.1732], ["Si", 0.75, 0.5, 0.1732], ["Si", 0.125, 0.125, 0.1299], ["Si", 0.375, 0.375, 0.1299], ["Si", 0.125, 0.625, 0.1299], ["Si", 0.375, 0.875, 0.1299], ["Si", 0.625, 0.125, 0.1299], ["Si", 0.875, 0.375, 0.1299], ["Si", 0.625, 0.625, 0.1299], ["Si", 0.875, 0.875, 0.1299], ["Si", 0.007, 0.9965, 0.0857], ["Si", 0.2509, 0.2485, 0.0867], ["Si", 0.0045, 0.5006, 0.0858], ["Si", 0.2493, 0.7498, 0.0848], ["Si", 0.5072, 0.9969, 0.0864], ["Si", 0.7538, 0.2451, 0.0857], ["Si", 0.5074, 0.4974, 0.0863], ["Si", 0.7504, 0.7487, 0.0847], ["Si", 0.1329, 0.3767, 0.0424], ["Si", 0.3831, 0.1254, 0.0454], ["Si", 0.1277, 0.8757, 0.0381], ["Si", 0.3875, 0.6292, 0.0444], ["Si", 0.6321, 0.3706, 0.0415], ["Si", 0.889, 0.1259, 0.0428], ["Si", 0.6306, 0.8772, 0.0394], ["Si", 0.8843, 0.6288, 0.0417], ["Si", 0.9947, 0.2687, 0.9974], ["Si", 0.2806, 0.9901, 0.0001], ["Si", 0.9783, 0.7734, 0.993], ["Si", 0.2854, 0.4842, 0.0035], ["Si", 0.4818, 0.266, 0.9993], ["Si", 0.7803, 0.9893, 0.9993], ["Si", 0.4806, 0.7736, 0.9964], ["Si", 0.7853, 0.4752, 0.0023], ["O", 0.8329, 0.6188, 0.8804], ["O", 0.6658, 0.993, 0.6914], ["O", 0.0489, 0.0632, 0.7542], ["O", 0.2544, 0.7741, 0.4887], ["O", 0.3078, 0.7183, 0.7844], ["O", 0.3615, 0.9703, 0.5482], ["Ga", 0.9862, 0.1745, 0.5939], ["Ga", 0.3927, 0.8582, 0.5045], ["Ga", 0.0071, 0.1835, 0.718], ["O", 0.4668, 0.3589, 0.8285], ["O", 0.2374, 0.4626, 0.8118], ["O", 0.7863, 0.6711, 0.7813], ["O", 0.0912, 0.9543, 0.531], ["Ga", 0.68, 0.6744, 0.6193], ["O", 0.5808, 0.9918, 0.8831], ["O", 0.0197, 0.723, 0.9473], ["O", 0.1135, 0.0668, 0.6073], ["Ga", 0.6323, 0.1135, 0.9192], ["O", 0.5133, 0.2104, 0.95], ["Ga", 0.7565, 0.0877, 0.6488], ["O", 0.101, 0.7262, 0.8546], ["O", 0.1114, 0.2566, 0.8515], ["Ga", 0.4443, 0.7329, 0.8985], ["O", 0.7326, 0.7109, 0.6813], ["O", 0.2535, 0.0695, 0.958], ["Ga", 0.4951, 0.5207, 0.8527], ["O", 0.8314, 0.9141, 0.7418], ["O", 0.3437, 0.8631, 0.8849], ["Zr", 0.1129, 0.7677, 0.5432], ["O", 0.5971, 0.5191, 0.7206], ["Zr", 0.4918, 0.8589, 0.6846], ["O", 0.2946, 0.3403, 0.8995], ["O", 0.518, 0.7243, 0.9496], ["O", 0.0486, 0.2259, 0.9516], ["O", 0.3609, 0.9196, 0.7287], ["O", 0.8739, 0.8795, 0.9846], ["Ga", 0.887, 0.8153, 0.7849], ["O", 0.3126, 0.201, 0.7696], ["Ga", 0.8815, 0.5929, 0.5516], ["O", 0.8537, 0.3428, 0.8721], ["O", 0.5882, 0.3391, 0.5787], ["O", 0.6012, 0.8254, 0.6245], ["Ga", 0.428, 0.8287, 0.7755], ["O", 0.934, 0.4962, 0.4847], ["Ga", 0.462, 0.2954, 0.8981], ["O", 0.783, 0.4429, 0.651], ["Zr", 0.5173, 0.4981, 0.552], ["O", 0.0618, 0.4774, 0.6463], ["O", 0.7872, 0.8503, 0.8332], ["O", 0.3534, 0.5974, 0.8773], ["Ga", 0.6765, 0.6607, 0.7361], ["O", 0.1376, 0.2217, 0.679], ["O", 0.4777, 0.9346, 0.4652], ["O", 0.5066, 0.4823, 0.4881], ["O", 0.9202, 0.9755, 0.4623], ["O", 0.0975, 0.2902, 0.5703], ["Zr", 0.8862, 0.9512, 0.5211], ["O", 0.1193, 0.5616, 0.7324], ["O", 0.7912, 0.2691, 0.4727], ["Ga", 0.2433, 0.5001, 0.9081], ["Ga", 0.4941, 0.2303, 0.6254], ["O", 0.7892, 0.3472, 0.7719], ["Ga", 0.0081, 0.3901, 0.857], ["O", 0.7384, 0.5232, 0.9569], ["O", 0.5652, 0.3428, 0.6642], ["O", 0.5829, 0.2662, 0.7494], ["Ga", 0.9977, 0.655, 0.8956], ["O", 0.0698, 0.578, 0.5592], ["O", 0.3813, 0.3737, 0.9888], ["Zr", 0.1769, 0.4524, 0.5893], ["Zr", 0.7337, 0.4549, 0.8984], ["O", 0.9309, 0.7647, 0.5348], ["Ga", 0.4111, 0.9949, 0.8552], ["Ga", 0.9294, 0.4452, 0.7657], ["Zr", 0.1688, 0.1546, 0.9098], ["O", 0.3582, 0.1487, 0.8695], ["O", 0.3546, 0.4145, 0.7192], ["O", 0.1081, 0.0017, 0.8872], ["Ga", 0.7411, 0.0617, 0.7415], ["O", 0.1565, 0.955, 0.6841], ["O", 0.6977, 0.6203, 0.5463], ["Zr", 0.1712, 0.9337, 0.7547], ["O", 0.8846, 0.3682, 0.9883], ["Ga", 0.0514, 0.8875, 0.6438], ["Zr", 0.2271, 0.0992, 0.5491], ["Zr", 0.2588, 0.0876, 0.6542], ["Zr", 0.9253, 0.3157, 0.5099], ["Ga", 0.6634, 0.7713, 0.5224], ["O", 0.0512, 0.7976, 0.7746], ["O", 0.2737, 0.1817, 0.4956], ["O", 0.7119, 0.1003, 0.7981], ["O", 0.4049, 0.1758, 0.6791], ["Zr", 0.7104, 0.3742, 0.7087], ["O", 0.6238, 0.6395, 0.4438], ["O", 0.1315, 0.8017, 0.6025], ["O", 0.107, 0.6353, 0.454], ["O", 0.7394, 0.0671, 0.9579], ["O", 0.5606, 0.6902, 0.8539], ["O", 0.6672, 0.4862, 0.8337], ["Zr", 0.4542, 0.513, 0.6712], ["O", 0.8826, 0.9646, 0.6438], ["O", 0.8463, 0.6494, 0.609], ["Ga", 0.6638, 0.9659, 0.8317], ["O", 0.0784, 0.2891, 0.4803], ["O", 0.9127, 0.1328, 0.5414], ["Zr", 0.653, 0.2971, 0.8119], ["O", 0.5055, 0.941, 0.8096], ["O", 0.242, 0.5569, 0.9618], ["O", 0.705, 0.9238, 0.5487], ["O", 0.827, 0.1752, 0.7055], ["O", 0.4016, 0.9536, 0.6366], ["O", 0.0353, 0.3374, 0.7391], ["O", 0.4306, 0.6911, 0.6789], ["O", 0.8526, 0.4187, 0.5604], ["O", 0.9735, 0.7642, 0.6776], ["Zr", 0.9218, 0.584, 0.6648], ["O", 0.292, 0.4533, 0.6428], ["Zr", 0.2806, 0.2902, 0.8228], ["Ga", 0.1811, 0.8741, 0.861], ["O", 0.1247, 0.0922, 0.4394], ["O", 0.4998, 0.7747, 0.5396], ["Ga", 0.727, 0.6763, 0.8383], ["O", 0.6086, 0.1013, 0.6139], ["O", 0.5524, 0.5648, 0.6151], ["O", 0.6247, 0.1184, 0.444], ["O", 0.3434, 0.1772, 0.5973], ["O", 0.8397, 0.2152, 0.6201], ["O", 0.3771, 0.8801, 0.9881], ["Ga", 0.4216, 0.258, 0.7305], ["Ga", 0.7482, 0.3572, 0.6021], ["O", 0.5685, 0.7891, 0.7442], ["O", 0.0753, 0.5007, 0.8959], ["O", 0.2517, 0.952, 0.8128], ["O", 0.9927, 0.509, 0.8132], ["Ga", 0.8253, 0.8558, 0.6859], ["O", 0.5425, 0.4481, 0.9055], ["O", 0.3384, 0.4886, 0.5598], ["Zr", 0.1592, 0.6185, 0.7935], ["Zr", 0.5284, 0.9481, 0.5858], ["Zr", 0.1747, 0.4158, 0.6987], ["O", 0.8501, 0.5177, 0.7203], ["O", 0.7554, 0.8076, 0.4759], ["O", 0.631, 0.2391, 0.8775]]}, "structure_after_r2scan": {"lattice_angstrom": [[10.88, 0.0, 0.0], [0.0, 10.88, 0.0], [0.0, 0.0, 31.405]], "sites_fractional": [["Si", 0.0097, 0.0145, 0.4237], ["Si", 0.1894, 0.2222, 0.4486], ["Si", 0.9994, 0.5314, 0.4407], ["Si", 0.21, 0.731, 0.4378], ["Si", 0.5138, 0.0224, 0.4239], ["Si", 0.7185, 0.2229, 0.4274], ["Si", 0.5228, 0.5225, 0.439], ["Si", 0.7152, 0.7453, 0.4295], ["Si", 0.1186, 0.3802, 0.3987], ["Si", 0.3574, 0.1399, 0.3943], ["Si", 0.1223, 0.8685, 0.3876], ["Si", 0.3675, 0.6238, 0.3977], ["Si", 0.6161, 0.3791, 0.3909], ["Si", 0.8735, 0.1339, 0.385], ["Si", 0.6201, 0.8808, 0.3832], ["Si", 0.8668, 0.6307, 0.3927], ["Si", 0.0046, 0.2606, 0.3469], ["Si", 0.2534, 0.0017, 0.3476], ["Si", 0.995, 0.7453, 0.346], ["Si", 0.2467, 0.4974, 0.3505], ["Si", 0.4918, 0.2492, 0.3477], ["Si", 0.7539, 0.0009, 0.3436], ["Si", 0.4913, 0.7447, 0.3471], ["Si", 0.7487, 0.499, 0.3477], ["Si", 0.125, 0.125, 0.3031], ["Si", 0.375, 0.375, 0.3031], ["Si", 0.125, 0.625, 0.3031], ["Si", 0.375, 0.875, 0.3031], ["Si", 0.625, 0.125, 0.3031], ["Si", 0.875, 0.375, 0.3031], ["Si", 0.625, 0.625, 0.3031], ["Si", 0.875, 0.875, 0.3031], ["Si", 0.0, 0.0, 0.2598], ["Si", 0.25, 0.25, 0.2598], ["Si", 0.0, 0.5, 0.2598], ["Si", 0.25, 0.75, 0.2598], ["Si", 0.5, 0.0, 0.2598], ["Si", 0.75, 0.25, 0.2598], ["Si", 0.5, 0.5, 0.2598], ["Si", 0.75, 0.75, 0.2598], ["Si", 0.125, 0.375, 0.2165], ["Si", 0.375, 0.125, 0.2165], ["Si", 0.125, 0.875, 0.2165], ["Si", 0.375, 0.625, 0.2165], ["Si", 0.625, 0.375, 0.2165], ["Si", 0.875, 0.125, 0.2165], ["Si", 0.625, 0.875, 0.2165], ["Si", 0.875, 0.625, 0.2165], ["Si", 0.0, 0.25, 0.1732], ["Si", 0.25, 0.0, 0.1732], ["Si", 0.0, 0.75, 0.1732], ["Si", 0.25, 0.5, 0.1732], ["Si", 0.5, 0.25, 0.1732], ["Si", 0.75, 0.0, 0.1732], ["Si", 0.5, 0.75, 0.1732], ["Si", 0.75, 0.5, 0.1732], ["Si", 0.125, 0.125, 0.1299], ["Si", 0.375, 0.375, 0.1299], ["Si", 0.125, 0.625, 0.1299], ["Si", 0.375, 0.875, 0.1299], ["Si", 0.625, 0.125, 0.1299], ["Si", 0.875, 0.375, 0.1299], ["Si", 0.625, 0.625, 0.1299], ["Si", 0.875, 0.875, 0.1299], ["Si", 0.0055, 0.9964, 0.0855], ["Si", 0.2498, 0.2486, 0.0872], ["Si", 0.0034, 0.5004, 0.086], ["Si", 0.2486, 0.7495, 0.085], ["Si", 0.5066, 0.9959, 0.0865], ["Si", 0.7526, 0.2448, 0.0861], ["Si", 0.5059, 0.4974, 0.0863], ["Si", 0.7494, 0.7487, 0.085], ["Si", 0.129, 0.3737, 0.0427], ["Si", 0.3785, 0.1218, 0.0462], ["Si", 0.1244, 0.8724, 0.0381], ["Si", 0.3839, 0.6269, 0.0442], ["Si", 0.6282, 0.3677, 0.0418], ["Si", 0.8834, 0.1234, 0.0427], ["Si", 0.6271, 0.874, 0.0392], ["Si", 0.8799, 0.6263, 0.0419], ["Si", 0.9882, 0.267, 0.9988], ["Si", 0.2774, 0.9862, 0.0011], ["Si", 0.9736, 0.7701, 0.9942], ["Si", 0.2809, 0.4802, 0.0044], ["Si", 0.4757, 0.2621, 0.0008], ["Si", 0.7758, 0.9852, 0.9995], ["Si", 0.4762, 0.7706, 0.9968], ["Si", 0.7801, 0.4724, 0.0032], ["O", 0.8218, 0.6094, 0.8806], ["O", 0.6582, 0.9754, 0.6908], ["O", 0.0405, 0.0508, 0.753], ["O", 0.2399, 0.7877, 0.4883], ["O", 0.2918, 0.7108, 0.7842], ["O", 0.3555, 0.9968, 0.5462], ["Ga", 0.983, 0.1577, 0.5878], ["Ga", 0.3727, 0.8823, 0.5025], ["Ga", 0.9963, 0.1712, 0.7173], ["O", 0.4539, 0.3505, 0.8285], ["O", 0.2262, 0.4523, 0.813], ["O", 0.774, 0.6599, 0.7819], ["O", 0.0474, 0.9324, 0.5324], ["Ga", 0.6575, 0.6618, 0.6091], ["O", 0.5651, 0.9806, 0.8834], ["O", 0.0131, 0.7173, 0.9479], ["O", 0.1245, 0.0708, 0.6006], ["Ga", 0.6196, 0.1014, 0.9201], ["O", 0.5049, 0.2018, 0.9513], ["Ga", 0.7554, 0.0746, 0.6487], ["O", 0.0853, 0.7167, 0.8554], ["O", 0.0994, 0.2473, 0.8522], ["Ga", 0.4318, 0.7227, 0.8995], ["O", 0.7209, 0.6975, 0.6814], ["O", 0.2487, 0.0653, 0.9585], ["Ga", 0.4835, 0.5098, 0.8537], ["O", 0.8233, 0.9016, 0.7419], ["O", 0.3285, 0.8507, 0.8853], ["Zr", 0.0979, 0.763, 0.5411], ["O", 0.5825, 0.5094, 0.7223], ["Zr", 0.4809, 0.8487, 0.6831], ["O", 0.2838, 0.3305, 0.8998], ["O", 0.5109, 0.7189, 0.9494], ["O", 0.0404, 0.222, 0.9525], ["O", 0.348, 0.9067, 0.7287], ["O", 0.871, 0.877, 0.9844], ["Ga", 0.8746, 0.8038, 0.7858], ["O", 0.2994, 0.1897, 0.7708], ["Ga", 0.8855, 0.577, 0.5485], ["O", 0.8416, 0.3329, 0.8745], ["O", 0.5871, 0.3236, 0.5802], ["O", 0.5834, 0.81, 0.6232], ["Ga", 0.4178, 0.8143, 0.7745], ["O", 0.931, 0.4951, 0.4869], ["Ga", 0.4506, 0.2852, 0.9005], ["O", 0.7711, 0.4164, 0.6519], ["Zr", 0.5065, 0.4753, 0.5517], ["O", 0.0431, 0.4666, 0.6473], ["O", 0.7716, 0.8395, 0.8331], ["O", 0.3421, 0.5865, 0.8782], ["Ga", 0.6668, 0.6498, 0.7357], ["O", 0.1291, 0.2098, 0.6796], ["O", 0.4746, 0.9324, 0.4631], ["O", 0.4994, 0.4729, 0.4879], ["O", 0.913, 0.9652, 0.4595], ["O", 0.0925, 0.2875, 0.5682], ["Zr", 0.8667, 0.9349, 0.5175], ["O", 0.1075, 0.5477, 0.7353], ["O", 0.7745, 0.2746, 0.4719], ["Ga", 0.232, 0.4899, 0.9095], ["Ga", 0.4948, 0.2205, 0.6283], ["O", 0.7742, 0.3358, 0.7731], ["Ga", 0.9953, 0.3788, 0.8588], ["O", 0.7291, 0.5189, 0.9575], ["O", 0.5482, 0.3342, 0.6675], ["O", 0.567, 0.2553, 0.7505], ["Ga", 0.985, 0.6456, 0.8976], ["O", 0.0629, 0.5718, 0.5606], ["O", 0.3763, 0.3695, 0.9883], ["Zr", 0.166, 0.4491, 0.5908], ["Zr", 0.7234, 0.4477, 0.9003], ["O", 0.9125, 0.7423, 0.5324], ["Ga", 0.3946, 0.9827, 0.8556], ["Ga", 0.9144, 0.4339, 0.766], ["Zr", 0.1575, 0.1453, 0.9118], ["O", 0.3449, 0.1379, 0.8695], ["O", 0.3389, 0.3992, 0.7188], ["O", 0.0935, 0.9923, 0.8897], ["Ga", 0.7295, 0.0458, 0.7414], ["O", 0.1435, 0.9438, 0.6822], ["O", 0.6532, 0.6194, 0.5479], ["Zr", 0.1616, 0.9208, 0.756], ["O", 0.8808, 0.3682, 0.9876], ["Ga", 0.0413, 0.8605, 0.6453], ["Zr", 0.2437, 0.1465, 0.5494], ["Zr", 0.2463, 0.0739, 0.6528], ["Zr", 0.9159, 0.3047, 0.5068], ["Ga", 0.6333, 0.7662, 0.5184], ["O", 0.0384, 0.7861, 0.775], ["O", 0.2774, 0.214, 0.4933], ["O", 0.6933, 0.0867, 0.7972], ["O", 0.3943, 0.1574, 0.6799], ["Zr", 0.694, 0.3629, 0.7106], ["O", 0.6158, 0.6417, 0.4483], ["O", 0.1229, 0.7928, 0.6015], ["O", 0.1025, 0.6368, 0.4563], ["O", 0.7334, 0.059, 0.9568], ["O", 0.5476, 0.6798, 0.8543], ["O", 0.655, 0.476, 0.8348], ["Zr", 0.44, 0.5056, 0.6724], ["O", 0.8761, 0.9477, 0.6444], ["O", 0.825, 0.6269, 0.6063], ["Ga", 0.6471, 0.9541, 0.8321], ["O", 0.0633, 0.273, 0.4766], ["O", 0.8974, 0.1266, 0.5381], ["Zr", 0.637, 0.2853, 0.813], ["O", 0.4891, 0.9266, 0.8102], ["O", 0.2348, 0.551, 0.9622], ["O", 0.6876, 0.9115, 0.5502], ["O", 0.8139, 0.1603, 0.7051], ["O", 0.391, 0.9471, 0.6353], ["O", 0.0174, 0.3259, 0.7382], ["O", 0.4156, 0.6835, 0.68], ["O", 0.8434, 0.4099, 0.5589], ["O", 0.9593, 0.7435, 0.6776], ["Zr", 0.8967, 0.5676, 0.6631], ["O", 0.2742, 0.4589, 0.6452], ["Zr", 0.2684, 0.2787, 0.8241], ["Ga", 0.1643, 0.8646, 0.8633], ["O", 0.1318, 0.0801, 0.4446], ["O", 0.4746, 0.792, 0.5381], ["Ga", 0.7135, 0.6643, 0.8387], ["O", 0.6055, 0.0911, 0.616], ["O", 0.5324, 0.5481, 0.6157], ["O", 0.6205, 0.1167, 0.4425], ["O", 0.3456, 0.198, 0.5988], ["O", 0.8424, 0.198, 0.6185], ["O", 0.3751, 0.8789, 0.987], ["Ga", 0.4065, 0.2441, 0.7304], ["Ga", 0.7488, 0.3386, 0.6008], ["O", 0.5583, 0.7788, 0.7436], ["O", 0.0642, 0.4919, 0.8964], ["O", 0.2328, 0.9436, 0.8146], ["O", 0.9804, 0.4941, 0.8137], ["Ga", 0.8111, 0.841, 0.6861], ["O", 0.5319, 0.437, 0.9063], ["O", 0.3274, 0.4682, 0.5606], ["Zr", 0.1463, 0.6072, 0.7957], ["Zr", 0.5199, 0.9406, 0.5838], ["Zr", 0.1587, 0.407, 0.6993], ["O", 0.8332, 0.506, 0.7207], ["O", 0.7411, 0.8108, 0.4767], ["O", 0.6148, 0.2242, 0.8769]]}, "definitions": "The barrier for holes is the channel's valence edge less the insulator's, and that for electrons is the insulator's conduction edge less the channel's. By our own rule, the glass's valence edge passes over one filled level for every 20 anions, which in oxides usually puts it 0.2 to 0.7 eV under the highest, and with nitrogen can put it further. Its conduction edge passes over up to as many empty levels that are spread over fewer than ten atoms.", "run_times": ["r²SCAN and HSE06 on the channel's crystal in our DFT code (8 atoms): 26 s on 16 vCPUs (Intel Xeon).", "melt, quench and vibrations of the glass with PET-MAD, 6 runs (108 atoms): 845 to 2,530 s each on 4 vCPUs (AMD EPYC, Intel Xeon).", "r²SCAN relaxation of the glass in our DFT code, 6 runs (108 atoms): 100 to 278 s each on 16 vCPUs (AMD EPYC, Intel Xeon).", "levels of the glass in our DFT code, once with HSE06 and twice with dielectric-dependent PBE0, 6 runs (108 atoms): 224 to 487 s each on 16 vCPUs (AMD EPYC, Intel Xeon).", "melt and quench of the insulator on the channel with PET-MAD, 10 runs (231 atoms): 720 to 1,363 s each on 16 vCPUs (AMD EPYC, Intel Xeon).", "r²SCAN relaxation of the stack in our DFT code, 10 runs (231 atoms): 115 to 566 s each on 16 vCPUs (AMD EPYC, Intel Xeon)."]}